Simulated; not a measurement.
{"formula": "SrGeTeO6", "space_group": "P312", "property": "point defect", "of": {"defect": "Li on Sr's site"}, "method": {"name": "r²SCAN supercell at one k-point, searched from several starting structures in PBEsol, corrected for its size, and set against HSE06's band edges", "program": "VASP 6.6.1, with our DFT code for the band edges and the permittivity, and pydefect 0.10.1 for the correction", "known_error": "Twenty-four acceptors' levels were 0.26 eV from measured ones on average, and mostly too deep, and localised holes were up to 0.8 eV too deep; formation energies were 0.5 eV off for Schottky and Frenkel pairs, nearly all in halides, and a like calculation of neutral oxygen vacancies was 0.8 eV off."}, "notes": ["Charges from +3 to −1 were calculated, in a supercell of 72 atoms whose images lie 10.2 Å apart. There, at one mean-value k-point, away from Γ, VASP relaxed 19 defect structures with PBEsol, and then, with r²SCAN, the best at each charge that the defect held. A relaxation stops, often at its first step in the second functional, once it is predicted to gain under 4 meV more in the first or 8 meV in the second, and that gain is counted. One that runs out of steps may have up to 50 meV left. The size correction (after Kumagai and Oba) uses a static permittivity of 6.9 to 10.1 by axis.", "This Li has no valence electron left to give once the defect's charge is −1, so at +1 the further holes are on the host's atoms. Only the nearest neighbours are listed, so longer bonds may be left out. HSE06 often makes so wide a gap too narrow, by a few tenths of an eV or, in the widest, by over 2 eV, so levels may lie further from one edge or both than is given, and one just inside the true gap may be missed. The edges' error also passes into the formation energies of charged states, and of those with a shallow or localised carrier.", "The remaining notes are on the crystal's structure and ground state.", "The gap in r²SCAN is typically 20 to 30% too narrow, by our tests."], "caution": "Some of these results are doubtful; see the notes after them.", "values": {"host_band_gap_eV": 5.13, "stable_charges": [1, 0, -1], "further_charges_may_be_stable": true, "transition_levels": [{"charges": "+1/0", "above_valence_band_eV": null, "below_conduction_band_eV": null}, {"charges": "0/-1", "above_valence_band_eV": 1.54, "below_conduction_band_eV": 3.59, "kind": "hole localised at the defect"}], "formation_energy_with_fermi_level_at_valence_band_top_eV": {"+1": 2.42, "0": 2.7, "-1": 4.24}, "formation_energy_with_fermi_level_in_mid_gap_eV": 1.68, "growth_for_these_energies": {"favours_the_defect": "most", "chemical_potentials_from_elements_at_0_K_eV": {"Li": -3.26, "Sr": -6.87}, "in_equilibrium_with": ["O₂ gas at 1000 K and 1 bar", "solid GeO₂ from the Materials Project", "solid Ge(TeO₃)₂ from the Materials Project", "solid Li₂GeTeO₆ from the Materials Project"]}, "unpaired_electrons": {"+1": 0, "0": 1, "-1": 0}, "capture_of_a_carrier": {"charge_before": 0, "captures": "electron", "zero_phonon_line_eV": 3.59, "relaxation_energy_eV": 1.25, "mean_phonon_energy_meV": 63, "huang_rhys_factor": 19.9, "classical_barrier_to_nonradiative_capture_eV": 1.09, "emission_peak_if_radiative_eV": 2.34, "emission_width_at_300_K_eV": 0.72}}, "structure": {"cell": {"a": 5.079, "c": 5.442}, "sites": [["Sr", "1a", 0, 0, 0], ["Ge", "1d", "1/3", "2/3", 0.5], ["Te", "1f", "2/3", "1/3", 0.5], ["O", "6l", 0.004, 0.3823, 0.6977]], "relaxed_in": "r²SCAN", "starting_structure": "a measured one from the Crystallography Open Database"}, "ground_state": {"method": "r²SCAN", "program": "our DFT code", "energy_above_hull_meV_per_atom": 0, "magnetic_order": "none"}, "notes_on_the_results": {"notes": ["Aligned by the mean electrostatic potential, HSE06's valence-band top lies 0.84 eV below r²SCAN's, and its conduction-band bottom 0.33 eV above r²SCAN's, whose gap is 3.96 eV with the supercell's settings. These values leave out spin–orbit coupling, which hardly changes the ground state's gap. Unless it is said below, a deep level stays put while those edges move, so its depth changes by that edge's shift.", "The level (+1/0) isn't settled, since if the localised hole comes out too deep, it comes out too near the valence band. The crossing (+1/−1) doesn't depend on that, and lies 0.91 eV above the valence-band top. At the level (0/−1) the hole is localised on a single O (one with 1 Ge and 1 Te neighbours). Its energy is taken from the orbital that it empties, in the distorted cell with that orbital filled, since r²SCAN would spread it out, and moves with the valence-band top from r²SCAN to HSE06.", "At a charge of −1, it has 6 O at 2.46 to 2.55 Å, where Sr had 6 O at 2.54 Å. At a charge of +1, it has 3 O at 2.02 to 2.07 Å, where Sr had 6 O at 2.54 Å (of which 3 O are now 2.95 to 3.15 Å away), and lies 0.9 Å off the site, and one O atom has moved 1.2 Å off its site, and two O have formed a bond of 1.51 Å. At a charge of 0 the defect has the localised hole. 84% of its orbital is on one O. The O's bond to Ge, of 1.91 Å, lengthens by 0.12 Å, and its bond to Te, of 1.92 Å, lengthens by 0.12 Å. Farther out, one Li at 2.46 Å moves most, by 0.83 Å outwards.", "At a charge of 0 the defect can capture an electron from the conduction-band bottom, which frees 3.59 eV. The atoms then move, by 3.2 amu^½ Å in mass-weighted distance, and give 1.25 eV to phonons, so the emission peaks at 2.34 eV. Of that relaxation, 0.37 eV is the correction for the cell's size, mostly for the ions' polarisation beyond it. The motion and its forces are only those within the cell. By the forces that set off that motion, the phonons' mean energy is 63 meV, and so the Huang–Rhys factor is 20. That makes the band 0.66 eV wide at half its height in the cold, and 0.72 eV at 300 K. The two states' parabolas cross 1.1 eV up, which is the classical barrier to capture without light. Any error in HSE06's gap passes into these energies. Stiff modes rule the phonons' mean energy, so the Huang–Rhys factor is a lower bound. The electron is taken from its band's edge, though by this method it first traps itself in this crystal, by 0.45 eV, which would lower the zero-phonon line by as much. In our tests in GaN, this method's emission peaks were 0.15 to 0.9 eV too low.", "These further numbers aren't settled. A state at a charge of +2 isn't counted, since this method can't put a further, loosely held hole on the same footing as the trapped first one. If it is counted, then by r²SCAN's own states, at +3, +2, +1, 0 and −1, without the trapped one, (+2/−1) lies 0.99 eV above the valence-band top.", "By this method a hole also traps itself in the perfect crystal, by 0.89 eV, so no more than the rest of its depth binds it to the defect.", "These numbers aren't settled, and are only for information. Counted from the valence-band top, the runs put the level (+1/0) at 0.28 eV.", "O₂ is taken as no richer than at 1000 K and 1 bar, and all else is at 0 K. With the Fermi level less than 0.89 eV below the conduction-band bottom its energy is below zero, so it would form until it had pushed the Fermi level back."]}, "run_times": {"this_property": ["Our DFT code, r²SCAN single point (9 atoms, 81 k-points): 11 s on 4 vCPUs (AMD EPYC).", "Our DFT code, HSE06 single point with band energies (9 atoms, 4×4×4 k-mesh, bands at 1 k-point): 19 s on 16 vCPUs (AMD EPYC).", "Our DFT code, r²SCAN single point with band energies (9 atoms, 6×6×6 k-mesh, bands at 4 k-points): 11 s on 4 vCPUs (AMD EPYC).", "Our DFT code, r²SCAN DFPT Γ-point phonons, permittivity and Born charges with their ground state (9 atoms, 81 k-points, further k-points of its own for the field's response): 14 s on 16 vCPUs (AMD EPYC).", "pydefect, finite-size charge corrections, 23 runs: 2 to 4 s each on 4 vCPUs (AMD EPYC), summing to 57 s.", "Its runs, timed or not, include those on the perfect crystal, and any on an element, but not those behind its hull of competing phases."]}}